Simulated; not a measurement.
{"formula": "Nd2PdGa12", "space_group": "P4/nbm", "property": "plasma frequency and Fermi velocity", "method": {"name": "r²SCAN", "program": "Our DFT code and BoltzTraP2 26.3.1", "known_error": "In our tests on 28 metals, its plasma frequencies missed the measured ones by 13% in the median and were mostly too high, most of all in the magnets Fe and FeSn, at 1.7 and 2.6 times the measured."}, "notes": ["BoltzTraP2 interpolated the bands from 654 irreducible k-points. The sums over the Fermi surface are at 300 K, without spin–orbit coupling. The plasma frequency is Drude's, unscreened. All electrons are taken to have one mean free path λ, which isn't calculated. Correlations that make electrons heavier are left out.", "The remaining notes are on the crystal's structure and ground state.", "Nd is calculated as trivalent, with its 4f electrons held in the core, so their moment and levels are left out. Its PAW file is pslibrary's, regenerated with an added f projector that was set by agreement with VASP."], "structure": {"origin_choice": 2, "cell": {"a": 6.094, "c": 15.365}, "sites": [["Nd", "4h", 0.75, 0.25, 0.246], ["Pd", "2c", 0.75, 0.25, 0], ["Ga", "4g", 0.25, 0.25, 0.1859], ["Ga", "4g", 0.25, 0.25, 0.3452], ["Ga", "8m", 0.0003, 0.9997, 0.0886], ["Ga", "8m", 0.0791, 0.9209, 0.5695]], "relaxed_in": "r²SCAN", "starting_structure": "a calculated one from the Materials Project"}, "values": {"plasma_frequency_eV": 3.67, "rms_fermi_velocity_1e5_m_per_s": 6.61, "resistivity_times_mean_free_path_1e-16_ohm_m2": 28.0, "lowest_plasma_frequency_eV": 2.47, "highest_plasma_frequency_eV": 4.14, "resistivity_times_mean_free_path_along_best_axis_1e-16_ohm_m2": 23.0, "resistivity_times_mean_free_path_along_worst_axis_1e-16_ohm_m2": 49.3}, "ground_state": {"method": "r²SCAN", "program": "our DFT code", "energy_above_hull_meV_per_atom": 0, "magnetic_order_without_4f_moments": "none"}, "notes_on_the_results": {"notes": ["The plasma frequency is 4.14 eV in the ab plane and 2.47 along c, with a root mean square of 3.67. On their own k-mesh, these sums have 0.22 states per eV and atom at the Fermi level.", "The resistivity times λ is 23.0 × 10⁻¹⁶ Ω m² in the ab plane and 49.3 along c, with a harmonic mean of 28.0."]}, "run_times": {"this_property": ["Our DFT code, r²SCAN single point with band energies, 9 runs (30 atoms, 100 k-points): from 25 s (bands at 24 k-points) to 2.2 min (bands at 654 k-points) on 16 vCPUs, summing to 13 min.", "BoltzTraP2, band interpolation and Boltzmann transport, 5 runs (30 atoms): from 4 s (14 bands, 24 irreducible k-points) to 10 s (14 bands, 654 irreducible k-points) on 4 vCPUs (Intel Xeon), summing to 35 s.", "Together these used 3.4 vCPU-hours."]}}